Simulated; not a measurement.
{"material": "P4/mbm V₃B₂(100) on Pm-3m Ni₃Si(110)", "family": "joints between two conductors", "design": {"substrate": "Ni3Si", "film": "V3B2", "fit": 1}, "method": "One abrupt interface between two stoichiometric slabs in vacuum, at 0 K, with the film strained to the substrate. Indices are on the axes of each space group's standard setting. Each crystal was relaxed beforehand in r²SCAN+rVV10 in VASP. The learned potential PET-MAD ranked its faces and endings, and with D3 chose the arrangement, and but for magnetic metals and some other magnets set the film's thinning and inner displacements and each slab's far face, which DFT holds as they are. r²SCAN+rVV10 in our DFT code (PAW, 480 eV, dipole correction) relaxed up to 6 Å on each side of the interface, and the same atoms of each slab alone, for up to three pairs of endings. The values are those of the pair with the highest work of separation less the cost of its two cuts, which is the potential's less what the bare slabs gain in DFT.", "check_against_measurements": {"summary": "The works were compared with published values for 30 pairs. The 6 pairs of solid elements, whose values rest on estimated surface energies, were 0.27 J/m² off (root mean square), but the 24 of a metal on a carbide, nitride or boride, mostly measured as liquid drops and then raised by 28% (the median by which the solid metals' calculated surface energies exceed their liquids' measured surface tensions), were 1.3 J/m² too high on average, and their differences hardly beat predicting none (1.15 against 1.26 J/m²). The work functions of 41 faces, nearly all of elements, were 0.31 eV off, and 0.11 eV too low on average. Works between other compounds, and the distance, are unchecked. About a fifth of the library was added after this comparison: most of its magnets, ordered alloys and semimetals, every crystal of over 24 atoms, and those with Pr, Nd or a noble gas.", "properties": {"work of separation": {"bar": "missed, with an error in a change of 1.18 J/m², against a bar of 0.45 and 1.44 for predicting no change", "least_change_taken_as_resolved": "1.45 J/m²"}, "contact potential": {"bar": "missed, with an error in a change of 0.41 eV, against a bar of 0.30 and 0.82 for predicting no change", "least_change_taken_as_resolved": "0.45 eV"}}}, "warnings": ["Nothing tests how far the two crystals would react in time, or whether this interface could be grown. Other faces, endings or oxygen contents can give very different values."], "caution": "Some of these results are doubtful; see the notes after them.", "substrate": {"formula": "Ni3Si", "space_group": "Pm-3m", "lattice_lengths_A": [3.458, 3.458, 3.458], "face": "(110)", "cells_in_the_ending": 1, "outer_planes_before_relaxing": "Ni₂, NiSi at 1.2 Å, Ni₂ at 2.4 Å", "on_the_relaxed_bare_face": "each element's outermost atom lies at a depth of 0.0 Å for Ni and 1.1 Å for Si", "bare_work_function_eV": 4.46}, "film": {"formula": "V3B2", "space_group": "P4/mbm", "lattice_lengths_A": [5.698, 5.698, 3.003], "face": "(100)", "cells_in_the_ending": 1, "outer_planes_before_relaxing": "V, B at 0.6 Å, V at 1.0 Å, V at 1.8 Å", "on_the_relaxed_bare_face": "each element's outermost atom lies at a depth of 0.0 Å for V and 0.7 Å for B", "note": "The lattice lengths are the unstrained crystal's, and the bare levels the strained film's.", "bare_work_function_eV": 3.64}, "fit": "5 cells of V₃B₂(100) on 5 of Ni₃Si(110), with [012] along [1-1-2], in 84.5 Å² and 200 atoms; the film is strained by +2.4% and −3.5% in the plane and +0.4% along its normal", "values": {"work_of_separation_J_per_m2": 5.86, "shortest_distance_across_A": 1.96, "contact_potential_eV": -0.83}, "standard_errors": {}, "definitions": {"work_of_separation_J_per_m2": "The energy to part the interface into two relaxed slabs, with the film still strained.", "shortest_distance_across_A": "The shortest distance between an atom of the substrate and one of the film.", "contact_potential_eV": "The film's work function less the substrate's, on the bare faces that join."}, "search": ["the learned potential PET-MAD, with D3's dispersion, relaxed 96 placings of 9 pairs of endings, and has a work of separation of 6.08 J/m² for this one", "Ni₃Si ends, before relaxing and in one cell of its face, in Ni₂, NiSi at 1.2 Å, Ni₂ at 2.4 Å", "V₃B₂ ends, before relaxing and in one cell of its face, in V, B at 0.6 Å, V at 1.0 Å, V at 1.8 Å"], "other_endings": ["in the same DFT with V₃B₂ ending in V, B at 0.4 Å, V at 1.0 Å, B at 1.6 Å, which ranks 0.32 J/m² behind: contact potential −0.27 eV and work of separation 5.58 J/m², with a bare work function of 4.19 eV for V₃B₂ and B–Ni nearest across (its joined cell's furthest atom, of Ni, moved 2.04 Å; less sure, for a rearranged joined cell)", "in the same DFT with Ni₃Si ending in Ni, NiSi at 1.2 Å, Ni₂ at 2.4 Å (the cut goes through a plane of Ni₂, and leaves it partly filled, with Ni) and V₃B₂ ending in V, B at 0.4 Å, V at 1.0 Å, B at 1.6 Å, which ranks 0.98 J/m² behind: contact potential +0.01 eV and work of separation 5.17 J/m², with a bare work function of 4.18 eV for Ni₃Si, a bare work function of 4.19 eV for V₃B₂ and B–Ni nearest across (its joined cell's furthest atom, of Ni, moved 2.58 Å; less sure, for a rearranged joined cell and a rearranged bare slab)"], "bonding": "shortest distance across 1.96 Å (B–Ni, the film's atom first); contacts within 1.17 times their covalent radii and 0.7 Å of both atoms' shortest: B–Ni 15.4 per nm² at 1.96–2.31 Å, V–Ni 40.2 per nm² at 2.22–3.00 Å, V–Si 3.5 per nm² at 2.59–2.82 Å", "structure": {"cell_A": [[-6.916, 4.89, 0.0], [-3.458, -9.78, 0.0], [0.0, 0.0, 35.84]], "symbols": "Ni Si Ni Ni Ni Si Ni Ni Ni Si Ni Ni Ni Si Ni Ni Ni Si Ni Ni Ni Si Ni Ni Ni Si Ni Ni Ni Si Ni Ni Ni Si Ni Ni Ni Si Ni Ni Ni Si Ni Ni Ni Si Ni Ni Ni Si Ni Ni Ni Si Ni Ni Ni Si Ni Ni Ni Si Ni Ni Ni Si Ni Ni Ni Si Ni Ni Ni Si Ni Ni Ni Si Ni Ni Ni Si Ni Ni Ni Si Ni Ni Ni Si Ni Ni Ni Si Ni Ni Ni Si Ni Ni B V V B V B V V B V B V V B V B V V B V B V V B V B V V B V B V V B V B V V B V B V V B V B V V B V B V V B V B V V B V B V V B V B V V B V B V V B V B V V B V B V V B V B V V B V B V V B V B V V B V", "substrate_atoms": 100, "positions_from_the_learned_potential_A": [[-6.92, -4.89, 6.6], [-6.92, -2.44, 6.7], [-5.19, -1.23, 7.71], [-5.19, -3.66, 7.71], [-6.92, -2.44, 9.01], [-6.91, -4.89, 8.96], [-5.19, -3.67, 10.19], [-5.19, -1.22, 10.19], [-6.92, -4.89, 11.41], [-6.92, -2.45, 11.41], [-5.18, -1.2, 12.66], [-5.2, -3.67, 12.63], [-6.87, -2.41, 13.84], [-6.91, -4.88, 13.84], [-5.26, -3.69, 15.13], [-5.03, -1.18, 15.28], [-6.97, -4.69, 16.56], [-6.87, -2.35, 16.19], [-5.51, -1.32, 17.94], [-4.85, -4.02, 17.98], [-6.92, 0.0, 6.6], [-6.92, 2.45, 6.7], [-5.19, 3.66, 7.71], [-5.19, 1.23, 7.71], [-6.92, 2.45, 9.01], [-6.91, 0.0, 8.96], [-5.19, 1.22, 10.19], [-8.65, -6.11, 10.19], [-6.92, 0.0, 11.41], [-6.92, 2.45, 11.41], [-8.63, -6.11, 12.63], [-5.19, 1.22, 12.64], [-6.88, 2.46, 13.84], [-6.85, 0.02, 13.87], [-5.07, 1.25, 15.15], [-8.5, -6.08, 15.1], [-6.88, 0.06, 16.32], [-6.95, 2.51, 16.13], [-5.23, 3.61, 17.56], [-4.63, 0.87, 17.53], [-3.46, -4.89, 6.6], [-3.46, -2.44, 6.7], [-1.73, -1.23, 7.71], [-1.73, -3.66, 7.71], [-3.46, -2.44, 9.01], [-3.46, -4.89, 8.96], [-1.73, -3.67, 10.19], [-1.73, -1.22, 10.19], [-3.46, -4.89, 11.41], [-3.46, -2.45, 11.41], [-1.74, -1.24, 12.61], [-1.72, -3.67, 12.6], [-3.5, -2.48, 13.84], [-3.5, -4.89, 13.83], [-1.73, -3.68, 14.98], [-1.81, -1.27, 15.02], [-3.54, -5.04, 16.18], [-3.57, -2.62, 16.28], [-6.65, 1.78, 18.2], [-1.93, -3.76, 17.29], [-3.46, 0.0, 6.6], [-6.92, -7.33, 6.7], [-5.19, -6.12, 7.71], [-5.19, -8.55, 7.71], [-6.92, -7.33, 9.01], [-3.46, 0.0, 8.96], [-1.73, 1.22, 10.19], [-5.19, -6.11, 10.19], [-3.46, 0.0, 11.41], [-3.46, 2.45, 11.41], [-5.2, -6.11, 12.65], [-1.74, 1.2, 12.66], [-3.46, 2.43, 13.81], [-3.47, -0.0, 13.83], [-1.96, 1.18, 15.26], [-5.36, -6.14, 15.19], [-2.9, -0.55, 16.95], [-6.91, -7.26, 16.46], [-4.21, -6.89, 18.04], [-0.44, -0.29, 18.17], [-3.46, -9.78, 6.6], [-3.46, -7.33, 6.7], [-8.65, -1.23, 7.71], [-8.65, -3.66, 7.71], [-3.46, -7.33, 9.01], [-10.37, -4.89, 8.96], [-8.65, -3.67, 10.19], [-8.65, -1.22, 10.19], [0.0, 0.0, 11.41], [-3.46, -7.34, 11.41], [-8.64, -1.23, 12.58], [-8.63, -3.66, 12.63], [-3.5, -7.34, 13.8], [-6.92, 4.88, 13.74], [-8.6, -3.62, 15.07], [-8.62, -1.18, 14.93], [-0.02, -0.04, 15.97], [-3.49, -7.4, 16.0], [-8.68, -1.41, 17.24], [-9.16, -3.65, 17.6], [-9.38, -3.36, 29.24], [-0.1, -0.21, 29.02], [-7.77, -4.59, 28.31], [-1.66, 1.07, 27.88], [-3.01, -8.34, 27.2], [-7.78, -3.07, 26.66], [-1.01, -0.33, 26.21], [-8.59, -4.73, 25.4], [-3.63, -8.45, 25.02], [-7.17, -2.96, 24.4], [-9.32, -3.33, 23.76], [-0.21, -0.2, 23.38], [-7.81, -4.61, 22.56], [-1.72, 1.09, 22.17], [-3.02, -8.34, 21.53], [-7.77, -3.09, 20.89], [-1.05, -0.31, 20.59], [-8.61, -4.76, 19.76], [-3.66, -8.45, 19.3], [-7.1, -3.04, 18.67], [-3.15, -5.31, 29.24], [-4.25, -7.06, 29.02], [-8.47, -1.66, 28.31], [-5.81, -5.78, 27.88], [-3.7, -5.41, 27.2], [-8.48, -0.14, 26.66], [-5.15, -7.18, 26.21], [-2.37, -6.68, 25.4], [-4.33, -5.52, 25.02], [-7.86, -0.02, 24.4], [-3.09, -5.29, 23.76], [-4.35, -7.05, 23.38], [-8.49, -1.68, 22.57], [-5.86, -5.77, 22.17], [-3.69, -5.41, 21.54], [-8.47, -0.17, 20.94], [-5.16, -7.16, 20.53], [-9.26, -1.85, 19.77], [-4.34, -5.46, 19.39], [-7.78, -0.15, 18.82], [-5.23, 3.49, 29.24], [-6.32, 1.74, 29.02], [-3.63, 2.26, 28.31], [-0.97, -1.87, 27.88], [-5.78, 3.4, 27.2], [-7.09, -6.01, 26.66], [-7.23, 1.62, 26.21], [-4.44, 2.12, 25.4], [-6.4, 3.29, 25.02], [-6.48, -5.89, 24.4], [-5.17, 3.52, 23.76], [-6.43, 1.75, 23.38], [-3.67, 2.25, 22.55], [-1.03, -1.85, 22.19], [-5.79, 3.4, 21.55], [-7.09, -6.0, 20.89], [-7.26, 1.62, 20.61], [-4.47, 2.15, 19.73], [-6.47, 3.3, 19.41], [-6.43, -5.84, 18.61], [-4.54, 0.56, 29.24], [-5.63, -1.19, 29.02], [-2.93, -0.68, 28.31], [-7.2, 0.09, 27.88], [-5.09, 0.46, 27.2], [-2.94, 0.84, 26.66], [-6.54, -1.31, 26.21], [-3.75, -0.82, 25.4], [-5.71, 0.35, 25.02], [-2.33, 0.96, 24.4], [-4.48, 0.59, 23.76], [-5.73, -1.18, 23.38], [-2.98, -0.68, 22.56], [-7.23, 0.08, 22.2], [-5.08, 0.48, 21.53], [-2.95, 0.88, 20.88], [-6.5, -1.33, 20.55], [-3.75, -0.78, 19.75], [-5.68, 0.35, 19.31], [-2.39, 1.08, 18.61], [-3.84, -2.38, 29.24], [-4.94, -4.12, 29.02], [-2.24, -3.61, 28.31], [-6.5, -2.85, 27.88], [-4.4, -2.47, 27.2], [-2.25, -2.09, 26.66], [-5.85, -4.25, 26.21], [-3.06, -3.75, 25.4], [-5.02, -2.58, 25.02], [-1.63, -1.98, 24.4], [-3.79, -2.35, 23.76], [-5.04, -4.12, 23.38], [-2.27, -3.63, 22.58], [-6.55, -2.85, 22.18], [-4.38, -2.47, 21.55], [-2.26, -2.09, 20.92], [-5.84, -4.24, 20.54], [-3.03, -3.79, 19.82], [-4.97, -2.59, 19.39], [-1.87, -1.96, 18.68]], "relaxed_positions_A": [[-6.92, -4.89, 6.6], [-6.92, -2.44, 6.7], [-5.19, -1.23, 7.71], [-5.19, -3.66, 7.71], [-6.92, -2.44, 9.01], [-6.91, -4.89, 8.96], [-5.19, -3.67, 10.19], [-5.19, -1.22, 10.19], [-6.92, -4.89, 11.41], [-6.92, -2.45, 11.41], [-5.18, -1.21, 12.67], [-5.2, -3.67, 12.64], [-6.88, -2.41, 13.85], [-6.9, -4.88, 13.83], [-5.27, -3.67, 15.18], [-5.03, -1.18, 15.28], [-6.97, -4.66, 16.62], [-6.89, -2.31, 16.2], [-5.45, -1.3, 17.94], [-4.87, -4.02, 17.99], [-6.92, 0.0, 6.6], [-6.92, 2.45, 6.7], [-5.19, 3.66, 7.71], [-5.19, 1.23, 7.71], [-6.92, 2.45, 9.01], [-6.91, 0.0, 8.96], [-5.19, 1.22, 10.19], [-8.65, -6.11, 10.19], [-6.92, 0.0, 11.41], [-6.92, 2.45, 11.41], [-8.64, -6.1, 12.64], [-5.2, 1.22, 12.64], [-6.87, 2.46, 13.86], [-6.86, 0.02, 13.88], [-5.07, 1.24, 15.17], [-8.48, -6.08, 15.11], [-6.88, 0.06, 16.36], [-6.95, 2.51, 16.14], [-5.22, 3.62, 17.59], [-4.59, 0.9, 17.57], [-3.46, -4.89, 6.6], [-3.46, -2.44, 6.7], [-1.73, -1.23, 7.71], [-1.73, -3.66, 7.71], [-3.46, -2.44, 9.01], [-3.46, -4.89, 8.96], [-1.73, -3.67, 10.19], [-1.73, -1.22, 10.19], [-3.46, -4.89, 11.41], [-3.46, -2.45, 11.41], [-1.74, -1.25, 12.61], [-1.72, -3.68, 12.62], [-3.5, -2.49, 13.86], [-3.51, -4.89, 13.84], [-1.72, -3.68, 15.01], [-1.81, -1.27, 15.02], [-3.55, -5.03, 16.21], [-3.55, -2.61, 16.29], [-6.64, 1.79, 18.21], [-1.93, -3.77, 17.32], [-3.46, 0.0, 6.6], [-6.92, -7.33, 6.7], [-5.19, -6.12, 7.71], [-5.19, -8.55, 7.71], [-6.92, -7.33, 9.01], [-3.46, 0.0, 8.96], [-1.73, 1.22, 10.19], [-5.19, -6.11, 10.19], [-3.46, 0.0, 11.41], [-3.46, 2.45, 11.41], [-5.2, -6.11, 12.65], [-1.74, 1.19, 12.66], [-3.46, 2.42, 13.82], [-3.47, -0.0, 13.82], [-1.94, 1.18, 15.25], [-5.37, -6.13, 15.21], [-2.9, -0.52, 16.93], [-6.9, -7.26, 16.44], [-4.18, -6.9, 18.07], [-0.43, -0.25, 18.19], [-3.46, -9.78, 6.6], [-3.46, -7.33, 6.7], [-8.65, -1.23, 7.71], [-8.65, -3.66, 7.71], [-3.46, -7.33, 9.01], [-10.37, -4.89, 8.96], [-8.65, -3.67, 10.19], [-8.65, -1.22, 10.19], [0.0, 0.0, 11.41], [-3.46, -7.34, 11.41], [-8.65, -1.23, 12.59], [-8.64, -3.66, 12.64], [-3.51, -7.34, 13.81], [-6.92, 4.88, 13.74], [-8.59, -3.62, 15.08], [-8.64, -1.18, 14.95], [-0.01, -0.07, 15.99], [-3.5, -7.42, 16.01], [-8.71, -1.39, 17.28], [-9.1, -3.66, 17.59], [-9.38, -3.35, 29.29], [-0.1, -0.2, 29.07], [-7.78, -4.58, 28.36], [-1.67, 1.07, 27.93], [-3.02, -8.33, 27.25], [-7.79, -3.07, 26.71], [-1.01, -0.33, 26.26], [-8.59, -4.72, 25.46], [-3.64, -8.44, 25.07], [-7.17, -2.95, 24.45], [-9.32, -3.33, 23.81], [-0.21, -0.19, 23.43], [-7.81, -4.6, 22.6], [-1.72, 1.1, 22.21], [-3.01, -8.34, 21.58], [-7.76, -3.09, 20.93], [-1.06, -0.3, 20.63], [-8.61, -4.76, 19.79], [-3.66, -8.44, 19.36], [-7.09, -3.01, 18.68], [-3.16, -5.3, 29.29], [-4.25, -7.05, 29.07], [-8.47, -1.65, 28.36], [-5.82, -5.77, 27.93], [-3.71, -5.4, 27.25], [-8.48, -0.13, 26.71], [-5.16, -7.17, 26.26], [-2.37, -6.68, 25.46], [-4.33, -5.51, 25.07], [-7.86, -0.02, 24.45], [-3.1, -5.29, 23.81], [-4.36, -7.04, 23.43], [-8.49, -1.67, 22.62], [-5.86, -5.76, 22.21], [-3.69, -5.4, 21.58], [-8.46, -0.16, 20.97], [-5.15, -7.15, 20.57], [-9.25, -1.85, 19.8], [-4.34, -5.45, 19.42], [-7.76, -0.14, 18.85], [-5.23, 3.5, 29.29], [-6.33, 1.75, 29.07], [-3.63, 2.26, 28.36], [-0.98, -1.86, 27.93], [-5.78, 3.4, 27.25], [-7.1, -6.0, 26.71], [-7.23, 1.63, 26.26], [-4.44, 2.13, 25.46], [-6.4, 3.29, 25.07], [-6.48, -5.88, 24.45], [-5.17, 3.52, 23.81], [-6.43, 1.76, 23.44], [-3.67, 2.26, 22.6], [-1.03, -1.85, 22.23], [-5.79, 3.41, 21.59], [-7.09, -5.99, 20.92], [-7.25, 1.63, 20.64], [-4.48, 2.16, 19.77], [-6.47, 3.31, 19.44], [-6.42, -5.85, 18.61], [-4.54, 0.56, 29.29], [-5.64, -1.18, 29.07], [-2.94, -0.67, 28.36], [-7.2, 0.1, 27.93], [-5.09, 0.47, 27.25], [-2.95, 0.85, 26.71], [-6.54, -1.31, 26.26], [-3.75, -0.81, 25.46], [-5.71, 0.36, 25.07], [-2.33, 0.96, 24.45], [-4.48, 0.59, 23.81], [-5.73, -1.18, 23.44], [-2.98, -0.67, 22.62], [-7.23, 0.09, 22.23], [-5.08, 0.49, 21.58], [-2.95, 0.89, 20.92], [-6.5, -1.32, 20.59], [-3.74, -0.78, 19.8], [-5.66, 0.36, 19.35], [-2.4, 1.09, 18.63], [-3.85, -2.37, 29.29], [-4.95, -4.12, 29.07], [-2.25, -3.6, 28.36], [-6.51, -2.84, 27.93], [-4.4, -2.47, 27.25], [-2.26, -2.09, 26.71], [-5.85, -4.24, 26.26], [-3.06, -3.74, 25.46], [-5.02, -2.57, 25.07], [-1.64, -1.97, 24.45], [-3.79, -2.35, 23.81], [-5.04, -4.11, 23.43], [-2.28, -3.62, 22.62], [-6.54, -2.85, 22.22], [-4.38, -2.46, 21.59], [-2.26, -2.08, 20.96], [-5.83, -4.23, 20.57], [-3.02, -3.77, 19.83], [-4.97, -2.58, 19.42], [-1.85, -1.93, 18.7]], "largest_force_eV_per_A": 0.017}, "notes_on_the_results": {"warnings": ["The joined cell has rearranged, moving an atom of Ni in Ni₃Si by 2.8 Å, and another search could end elsewhere."]}, "run_times": ["structure search with the learned potential PET-MAD and D3 (200 atoms): 824 s on 16 vCPUs (Intel Xeon).", "r²SCAN+rVV10 relaxation of a slab in our DFT code, 7 runs (100 to 200 atoms): 64 to 600 s each on 16 vCPUs (AMD EPYC, Intel Xeon).", "r²SCAN+rVV10 single point of a slab in our DFT code, 6 runs (100 to 200 atoms): 68 to 531 s each on 16 vCPUs (AMD EPYC).", "r²SCAN+rVV10 single point of a slab in our DFT code (200 atoms): 576 s on 60 vCPUs (Intel Xeon)."]}